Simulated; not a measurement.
{"formula": "RbF", "space_group": "Fm-3m", "property": "relaxed structure and ground state", "method": {"name": "BLYP", "program": "dft", "in_general": "The crystal is relaxed with density functional theory in a plane-wave PAW code, using BLYP, a GGA functional, with spin. DFT starts from a learned potential's guess (PET-MAD or PET-OMat) where that lies near the starting structure, and from the starting structure too where the guess goes far. A few collinear magnetic orders are tried wherever a moment survives, and the relaxation keeps the starting symmetry unless such an order lowers it. All this is at 0 K, for perfectly ordered crystals, without zero-point energy, spin–orbit coupling, a Hubbard U or long-range dispersion forces."}, "values": {"volume_Å3_per_atom": 24.45, "density_g_per_cm3": 3.55, "formation_energy_eV_per_atom": -2.752, "band_gap_eV": 5.43, "least_direct_gap_eV": 5.45, "magnetic_order": "none"}, "structure": {"cell": {"a": 5.805}, "sites": [["Rb", "4a", 0, 0, 0], ["F", "4b", 0.5, 0.5, 0.5]], "relaxed_in": "BLYP", "starting_structure": "a measured one from the Crystallography Open Database", "before_relaxation": {"space_group": "Fm-3m", "cell": {"a": 5.64}, "sites": [["Rb", "4a", 0, 0, 0], ["F", "4b", 0.5, 0.5, 0.5]]}}, "measured": ["Measured at an unlisted temperature: a = 5.640 Å (Wyckoff, Crystal Structures, volume 1, 1963; COD 9008708). The relaxed volume is 9.0% larger."], "notes_on_the_results": {"notes": ["Relaxed RbF: space group Fm-3m, 2 atoms in the primitive cell, 24.45 Å³ per atom, 3.55 g/cm³", "Neighbours: Rb has 6 F at 2.90 Å [RbF₆ octahedron]. F has 6 Rb at 2.90 Å.", "Formation energy: −2.752 eV per atom, from bcc Rb (space group Im-3m) and F₂ molecules.", "Magnetism: no moments survive from a start with parallel spins.", "Band gap (BLYP): 5.43 eV, indirect, from X to Γ. The least direct gap is 5.45 eV, at Γ."]}, "run_times": {"this_calculation": ["BLYP single point, 2 runs (2 atoms): 1 s (6×6×6 k-mesh, spin-polarised) and 1 s (9×9×9 k-mesh) on 4 vCPUs (Intel Xeon).", "BLYP relaxation (2 atoms, 6×6×6 k-mesh, 5 steps): 2 s on 4 vCPUs (Intel Xeon).", "BLYP single point with band energies, 2 runs (2 atoms, 6×6×6 k-mesh): 1 s (bands at 46 k-points) and 1 s (bands at 6 k-points) on 4 vCPUs (Intel Xeon).", "Together these used 24 vCPU-seconds."]}}